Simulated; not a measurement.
{"formula": "Ni2Ga", "space_group": "P-3m1", "property": "Bader charges", "method": {"name": "r²SCAN, with Bader's analysis of the density", "program": "our DFT code", "known_error": "In our tests on over 100 crystals, our DFT code's and VASP's mean charges of an element differed by 0.01 e in the median, and by about 0.3 e at most, in perchlorates, where our DFT code's match a calculation with all the electrons."}, "notes": ["Sites are numbered by element in the order of the structure's list, and are given only where an element's atoms differ by 0.05 e or more.", "A Bader charge is not an oxidation state: in a salt it's usually smaller, and in an alloy it also counts how the atoms share the space.", "Our own script averages the atoms' charges, and gives any maximum of the density on a bond between two like atoms of a non-metal or metalloid to those atoms.", "Electrons between the atoms, as in an electride, count as an atom's unless the density has a maximum there."], "values": {"mean_charges_e": {"Ni": -0.19, "Ga": 0.39}, "charges_of_unlike_sites_e": {"Ni1": -0.07, "Ni2": -0.18, "Ni3": -0.26}, "mean_basin_volumes_Å3": {"Ni": 11.4, "Ga": 11.3}}, "structure": {"cell": {"a": 3.989, "c": 4.953}, "sites": [["Ni", "1a", 0, 0, 0], ["Ni", "1b", 0, 0, 0.5], ["Ni", "2d", "1/3", "2/3", 0.1992], ["Ga", "2d", "1/3", "2/3", 0.7048]], "relaxed_in": "r²SCAN", "starting_structure": "a calculated one from the Alexandria database"}, "ground_state": {"method": "r²SCAN", "program": "our DFT code", "energy_above_hull_meV_per_atom": 26, "magnetic_order": "none"}, "notes_on_the_results": {"notes": ["The remaining notes are on the crystal's structure and ground state.", "The crystal lies 26 meV per atom above another structure of this formula, one built by analogy with a form of Pt₂Ga, in space group Pmma."]}, "run_times": {"this_property": ["Our DFT code, r²SCAN single point with Bader charges (6 atoms, 1,470 k-points): 35 s on 4 vCPUs (Intel Xeon)."]}}